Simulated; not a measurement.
{"fragment": "SiHCl3", "formula": "SiHCl3", "face": "Ir(111)", "about": "Part of a network of reactions for the thermal atomic layer deposition of Ir on itself. The slab was cut from the crystal at rev-vdW-DF2's lattice (a = 3.859 Å), and is 11.1 Å thick, with its lowest 67% of atoms held. In rev-vdW-DF2's tests of this slab with Cl, CO and an adatom, a finer k-mesh than the energies' moved an energy of adsorption by up to 0.02 eV (1.0%), a wider cell (where the site was the same) by 0.05 eV (2.3%), and more held layers by 0.06 eV (2.9%), where the percentages are of those energies' mean size.", "method": "Plane-wave PAW DFT. rev-vdW-DF2 made the structures and vibrations, from starts that learned potentials proposed, and r²SCAN+rVV10, optB88-vdW and RPBE are single points on those structures. optB88-vdW is close kin to rev-vdW-DF2, so their agreement shows little, and RPBE has no dispersion, so it binds large fragments too weakly. A star marks what is adsorbed. Each fragment is alone in its cell on a clean face, where a film that grows is crowded and rough. Energies are electronic, with no zero-point energy unless they say so. The slab is Ir96, with its lowest 64 atoms held, in a cell of 1.03 nm² by 30 Å, with a dipole correction. Its k-mesh is 2×2 shifted for structures and 3×3 shifted for energies, which are extrapolated from a Gaussian smearing of 0.2 eV. Each energy had a search for lower electronic states. rev-vdW-DF2's also tested for a magnet, and the other methods have spin only where it found one. Free molecules and solids were relaxed in rev-vdW-DF2 too, in cells and meshes of their own, and each method has one cutoff for them and the slab. Atoms count as bonded within 1.22 times the sum of their covalent radii plus 0.1 Å, and hollows of different stacking aren't told apart. Wavenumbers are with the slab held still, so by the reduced mass the stretch of a bond to one of its atoms is too low, by up to about half where that atom is much the lighter.", "search": "The learned potential PET-MAD relaxed 112 starts, which were made by bringing the free molecule down onto the face, so a form that lies behind a barrier isn't among them. It then tried 64 changes to the lowest. Another learned potential relaxed 144 more starts. DFT relaxed 4 of the proposed structures.", "known_errors": ["Against 9 binding energies of H, O and small molecules on Ru, Rh and Ir, derived from measurements, the mean absolute error was 0.33 eV (29% of the mean size) in rev-vdW-DF2, 0.49 (43%) in r²SCAN+rVV10, 0.33 (29%) in optB88-vdW and 0.29 (25%) in RPBE. In rev-vdW-DF2, all of them were too strong. RPBE's error is mostly that of NH₃ and two alkanes, which it binds too weakly or not at all. In rev-vdW-DF2, 7 differences between them of over 0.2 eV (0.61 on average) were 25% off, and 100% had the right sign. So rev-vdW-DF2 missed our pass mark (0.2 eV and 25%, with differences under 50% off and 85% right in sign). Trends between faces are barely tested. No measured case had a halogen, a precursor or a large ligand, or was on Mo or a compound.", "A random 75 early fragments were searched again, about three times as hard and from another seed. In rev-vdW-DF2 that found a state over 0.1 eV lower (3% of a mean formation energy) in 6 of them, by at most 0.8 eV. The larger ones among them had had about 50 to 65 starts on PET-MAD, where later ones have 112."], "first_starts_that_became_something_else_on_PET-MAD": {"SiCl3* + H*": 68}, "adsorption_energy_eV": {"reaction": "SiHCl3(g) → SiHCl3*", "rev-vdW-DF2": -0.46, "r²SCAN+rVV10": -0.63, "optB88-vdW": -0.57, "RPBE": 0.41, "range": "1.04 eV, 201% of their mean size (0.17 eV without RPBE)", "signs": "differ, but only by RPBE's"}, "formation_energy_eV": {"reaction": "3 HCl(g) + SiH4(g) → SiHCl3* + 3 H2(g)", "rev-vdW-DF2": -2.88, "r²SCAN+rVV10": -3.17, "optB88-vdW": -3.07, "RPBE": -1.74, "range": "1.43 eV, 53% of their mean size (0.29 eV without RPBE)", "signs": "agree"}, "desorption": {"about": "Whole, by detailed balance with an ideal gas, assuming that every collision sticks with no barrier, on 15 sites a nm². It may react sooner. The adsorbate's atoms vibrate harmonically on a rigid slab, with imaginary modes and those under 50 cm⁻¹ raised to that, which understates the entropy of what is loosely bound.", "°C": [200, 300, 400], "rev-vdW-DF2_zero_point_change_on_adsorbing_eV": 0.01, "free_energy_of_adsorption_at_10_Pa_eV": {"rev-vdW-DF2": [0.73, 0.96, 1.19], "r²SCAN+rVV10": [0.55, 0.78, 1.01], "optB88-vdW": [0.61, 0.84, 1.07]}, "log10_rate_constant_per_s": {"rev-vdW-DF2": [11.6, 12.2, 12.7], "r²SCAN+rVV10": [9.7, 10.7, 11.4], "optB88-vdW": [10.4, 11.2, 11.8], "range": [1.9, 1.5, 1.3]}, "unbound_at_this_structure_or_too_weakly_bound_for_a_rate_in": ["RPBE"]}, "in_rev-vdW-DF2": {"bonded": "no bond to the slab", "bonds_to_the_slab_Å": "none, and the nearest contact is 3.32 Å", "own_bonds_Å": {"Cl1–Si2": 2.05, "Si2–H3": 1.48, "Si2–Cl4": 2.05, "Si2–Cl5": 2.05}, "bader_charge_e": 0.01, "bader_charges_e": {"Cl1": -0.72, "Si2": 2.8, "H3": -0.61, "Cl4": -0.72, "Cl5": -0.72}, "work_function_eV": {"clean": 5.75, "with_it": 5.04}, "largest_move_of_a_slab_atom_Å": 0.01, "wavenumbers_cm-1": "22 23 25 35 36 40 162 163 233 463 554 555 753 754 2232", "structure_Å": "Cl1 0.00 0.00 3.31; Si2 1.67 0.96 4.00; H3 1.68 0.95 5.47; Cl4 1.68 2.89 3.32; Cl5 3.34 0.00 3.31"}, "doubts": ["Some of these results are doubtful; see the notes after them."], "notes_on_the_results": {"doubts": ["In DFT 1 of its 4 starts didn't stay whole, and the lowest of those became SiCl3* + H*, so this minimum may be a high and short-lived one, whose energy is no guide to how strongly the face binds it."]}, "run_times": ["a search for a fragment's poses with the learned potential PET-MAD (101 atoms): 3,371 s on 16 vCPUs (Intel Xeon).", "relaxations with a learned potential, and not DFT (101 atoms): 19 s on one shared H100.", "rev-vdW-DF2 relaxation of a slab, 5 runs (96 to 101 atoms): 58 to 629 s each on 16 vCPUs (AMD EPYC, Intel Xeon).", "rev-vdW-DF2 single point on a slab, with a search for lower electronic states, 3 runs (96 to 101 atoms): 37 to 678 s each on 16 vCPUs (AMD EPYC, Intel Xeon).", "r²SCAN+rVV10 single point on a slab, with a search for lower electronic states, 2 runs (96 to 101 atoms): 276 to 401 s each on 16 vCPUs (AMD EPYC, Intel Xeon).", "optB88-vdW single point on a slab, with a search for lower electronic states, 2 runs (96 to 101 atoms): 70 to 116 s each on 16 vCPUs (AMD EPYC, Intel Xeon).", "RPBE single point on a slab, with a search for lower electronic states, 2 runs (96 to 101 atoms): 52 to 134 s each on 16 vCPUs (AMD EPYC, Intel Xeon).", "rev-vdW-DF2 force constants of an adsorbate by finite differences in the DFT code (101 atoms): 710 s on 16 vCPUs (AMD EPYC)."]}